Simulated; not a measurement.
{"formula": "CrNi9Sn2", "space_group": "P4/mmm", "property": "relaxed structure and formation energy", "method": {"name": "r²SCAN", "program": "dft", "known_error": "On magnetic metals in our tests, it missed measured formation enthalpies by 0.08 eV per atom and volumes by 2% on average. Its competing phases and elements may have used any of our builds. Put on one zero, their energies agreed within 0.13 meV per atom in nine of ten, but about one magnetic run in fifty ended in another state."}, "notes": ["A learned potential took the relaxation's first steps, and DFT finished it. No distortion of lower symmetry was looked for, except any that an order of spins or orbitals brings, so the crystal may be unstable against one.", "The values with spin–orbit coupling rest on a further run, with no atom moved and the spins started along c. All the others leave it out.", "The hull is built from a list of measured and predicted phases of these elements, in the same method. Most of those were relaxed by a learned potential and then loosely by DFT, which in a few left the potential's cell as it was.", "In our tests the cohesive energies of 22 transition metals missed by 0.4 eV per atom on average, and a compound carries its elements' errors in proportion.", "The states at the Fermi level are averaged over about 0.1 eV.", "A label such as Ni1 counts that element's sites, in the structure's order.", "Our list of phases has no other structure of this formula, so none was compared.", "r²SCAN puts the magnetic metals Cr, Fe and Co too low in energy beside many of their compounds, so one that has been made can seem unstable, most of all where that element is among its competing phases. In our tests, the formation energies of CoSb, Co₂P, Zr₂Co, HfCo₂, FeGe, FeSi and Cr₃Si lay about 0.1 to 0.2 eV per atom above measured ones, but those of Pt's alloys with Cr or Fe (CrPt₃, FePt, FePt₃ and Fe₃Pt) lay about as far below. r²SCAN puts grey tin, the reference for Sn, about 0.1 eV per atom too far below white tin, the metal (against the real difference in Mehl et al., arXiv:2010.07168). So a metal's formation energy can be about 0.1 eV too high for each Sn atom, as our fit to measured intermetallics also finds, with a wide scatter. That changes its energy above the hull only where elemental Sn is a competing phase.", "r²SCAN can give a metal moments that are too large, or that the real one lacks, and can choose the wrong order."], "caution": "Some of these results are doubtful; see the notes after them.", "values": {"formation_energy_eV_per_atom": -0.064, "energy_above_hull_meV_per_atom": 25, "cohesive_energy_eV_per_atom": 4.39, "band_gap_eV": 0.0, "states_at_fermi_level_per_eV_per_atom": 0.67, "unenhanced_sommerfeld_coefficient_mJ_per_K2_per_mol_of_atoms": 1.58, "density_g_per_cm3": 9.43, "volume_Å3_per_atom": 12.0, "magnetic_order": "ferromagnetic", "kind_of_order_is_decided_in_this_method": false, "net_moment_μB_per_formula_unit": 1.87, "formation_energy_with_spin_orbit_eV_per_atom": -0.064, "band_gap_with_spin_orbit_eV": 0.0, "states_at_fermi_level_with_spin_orbit_per_eV_per_atom": 0.68, "dimensions_of_bonding": 3, "is_polar": false, "nearest_neighbours_Å": {"Cr–Ni": 2.47, "Ni–Ni": 2.47, "Ni–Sn": 2.58}, "neighbours": {"Cr": "12 Ni (8 at 2.47 and 4 at 2.58 Å) [cuboctahedron]", "Ni1": "8 Ni at 2.47 Å and 4 Cr at 2.58 Å [cuboctahedron]", "Ni2": "8 Ni (4 at 2.58 and 4 at 2.60 Å) and 4 Sn at 2.61 Å [cuboctahedron]", "Ni3": "4 Sn at 2.58 Å and 8 Ni (4 at 2.60 and 4 at 2.62 Å) [cuboctahedron]", "Ni4": "2 Cr at 2.47 Å, 8 Ni (2 at 2.47, 4 at 2.58 and 2 at 2.62 Å) and 2 Sn at 2.62 Å [cuboctahedron]", "Sn": "12 Ni (4 at 2.58, 4 at 2.61 and 4 at 2.62 Å) [cuboctahedron]"}, "shortest_distances_of_other_pairs_Å": {"Cr–Sn": 3.55, "Cr–Cr": 3.65, "Sn–Sn": 3.65}, "lowest_mixture_of_other_formulas": [{"formula": "Ni", "share_of_atoms": 0.5}, {"formula": "Ni3Sn2", "space_group": "Pnma", "share_of_atoms": 0.417, "formation_energy_eV_per_atom": -0.215, "structure_is_from": "the Materials Project"}, {"formula": "Cr", "share_of_atoms": 0.083}], "energy_above_that_mixture_meV_per_atom": 25}, "structure": {"cell": {"a": 3.645, "c": 10.836}, "sites": [["Cr", "1a", 0, 0, 0], ["Ni", "1c", 0.5, 0.5, 0], ["Ni", "2e", 0, 0.5, 0.5], ["Ni", "2h", 0.5, 0.5, 0.3284], ["Ni", "4i", 0, 0.5, 0.1544], ["Sn", "2g", 0, 0, 0.3278]], "relaxed_in": "r²SCAN", "before_relaxation": {"source": "a calculated one from the Alexandria database", "space_group": "P4/mmm", "cell": {"a": 3.68, "c": 10.964}, "sites": [["Cr", "1a", 0, 0, 0], ["Ni", "1c", 0.5, 0.5, 0], ["Ni", "2e", 0, 0.5, 0.5], ["Ni", "2h", 0.5, 0.5, 0.3278], ["Ni", "4i", 0, 0.5, 0.1527], ["Sn", "2g", 0, 0, 0.3278]]}}, "notes_on_the_results": {"notes": ["The formation energy is relative to antiferromagnetic bcc Cr, ferromagnetic fcc Ni and grey Sn.", "The magnetic order is undecided, since the lowest states are too close to rank with confidence."]}, "run_times": {"relaxation_and_ground_state": ["The learned potential PET-OMat, first guess at the structure, which DFT may not use (12 atoms): 6 s on 4 vCPUs (Intel Xeon).", "r²SCAN single point, 3 runs (12 atoms): from 12 s (256 k-points, light settings) to 23 s (100 k-points, spin-polarised) on 4 vCPUs (AMD EPYC), summing to 55 s.", "r²SCAN single point, 9 runs (spin-polarised): from 14 s (12 atoms, 588 k-points) to 64 s (48 atoms, 64 k-points, light settings) on 16 vCPUs (AMD EPYC), summing to 3.9 min.", "r²SCAN relaxation (12 atoms, 256 k-points, spin-polarised, 5 steps): 18 s on 16 vCPUs (AMD EPYC).", "r²SCAN single point with band energies (12 atoms, 784 k-points, bands at 156 k-points, spin-polarised): 28 s on 16 vCPUs (AMD EPYC).", "r²SCAN single point with density of states (12 atoms, 128 k-points, 1,024-point k-mesh for the density of states, spin-polarised): 16 s on 16 vCPUs (AMD EPYC).", "r²SCAN+SOC single point with density of states (12 atoms, 128 k-points, 1,024-point k-mesh for the density of states): 40 s on 16 vCPUs (AMD EPYC).", "Together these used 93 vCPU-minutes."]}}